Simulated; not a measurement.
{"formula": "Li4Cu3AcF12", "space_group": "Im-3", "property": "relaxed structure and formation energy", "method": {"name": "r²SCAN", "program": "dft", "known_error": "On oxides and halides in our tests, it missed measured formation enthalpies by 0.07 eV per atom and volumes by 1% on average."}, "notes": ["A learned potential took the relaxation's first steps, and DFT finished it. No distortion of lower symmetry was looked for, except any that an order of spins or orbitals brings, so the crystal may be unstable against one.", "The hull is built from a list of measured and predicted phases of these elements, in the same method. Most of those were relaxed by a learned potential and then loosely by DFT, which in a few left the potential's cell as it was.", "In our tests the cohesive energies of 22 transition metals missed by 0.4 eV per atom on average, and a compound carries its elements' errors in proportion.", "The states at the Fermi level are averaged over about 0.1 eV.", "The formation energy is relative to bcc Li, fcc Cu, fcc Ac and F₂ molecules.", "Our list of phases has no other structure of this formula, so none was compared.", "Actinium has no stable isotope, so this crystal is radioactive.", "Without a U, r²SCAN can turn an insulating oxide or halide with moments into a metal.", "r²SCAN can give a metal moments that are too large, or that the real one lacks, and can choose the wrong order."], "caution": "Some of these results are doubtful; see the notes after them.", "structure": {"cell": {"a": 7.506}, "sites": [["Li", "8c", 0.25, 0.25, 0.25], ["Cu", "6b", 0, 0.5, 0.5], ["Ac", "2a", 0, 0, 0], ["F", "24g", 0, 0.1748, 0.3035]], "relaxed_in": "r²SCAN", "before_relaxation": {"source": "a calculated one from the Alexandria database", "space_group": "Im-3", "cell": {"a": 7.63}, "sites": [["Li", "8c", 0.25, 0.25, 0.25], ["Cu", "6b", 0, 0.5, 0.5], ["Ac", "2a", 0, 0, 0], ["F", "24g", 0, 0.1719, 0.3024]]}}, "values": {"formation_energy_eV_per_atom": -2.842, "energy_above_hull_meV_per_atom": 29, "cohesive_energy_eV_per_atom": 4.45, "band_gap_eV": 0.0, "states_at_fermi_level_per_eV_per_atom": 0.76, "unenhanced_sommerfeld_coefficient_mJ_per_K2_per_mol_of_atoms": 1.8, "density_g_per_cm3": 5.29, "volume_Å3_per_atom": 10.57, "magnetic_order": "ferromagnetic", "kind_of_order_is_decided_in_this_method": false, "net_moment_μB_per_formula_unit": 2.0, "dimensions_of_bonding": 3, "is_polar": false, "nearest_neighbours_Å": {"Cu–F": 1.97, "Li–F": 2.0, "Ac–F": 2.63}, "neighbours": {"Li": "6 F at 2.00 Å [LiF₆ octahedron]", "Cu": "4 F at 1.97 Å [CuF₄ square, angles 83 to 97°]", "Ac": "12 F at 2.63 Å [AcF₁₂ icosahedron]", "F": "1 Cu at 1.97 Å, 2 Li at 2.00 Å and 1 Ac at 2.63 Å"}, "shortest_distances_of_other_pairs_Å": {"Li–Cu": 3.25, "Li–Ac": 3.25, "Li–Li": 3.75, "Cu–Cu": 3.75, "Cu–Ac": 3.75}, "lowest_mixture_of_other_formulas": [{"formula": "LiF", "space_group": "Fm-3m", "share_of_atoms": 0.4, "formation_energy_eV_per_atom": -3.171, "structure_is_from": "the Materials Project"}, {"formula": "CuF2", "space_group": "P2_1/c", "share_of_atoms": 0.375, "formation_energy_eV_per_atom": -1.833, "structure_is_from": "the Materials Project"}, {"formula": "AcF3", "space_group": "P6_3cm", "share_of_atoms": 0.2, "formation_energy_eV_per_atom": -4.577, "structure_is_by_analogy": true}, {"formula": "Cu", "share_of_atoms": 0.025}], "energy_above_that_mixture_meV_per_atom": 29}, "notes_on_the_results": {"notes": ["Through its 6 F, Li shares faces with 2 Ac, and corners with 6 Li (Li–F–Li 139°) and 6 Cu. Through its 4 F, Cu shares edges with 2 Ac, and corners with 8 Li. Through its 12 F, Ac shares faces with 8 Li, and edges with 6 Cu.", "The magnetic order is undecided, since the lowest states are too close to rank with confidence.", "Any gap is under 0.05 eV. Its Fermi level lies less than 0.1 eV above a gap of about 1.8 eV, with 1 electron between them for every 20 atoms, and less than 0.1 eV below a gap of about 2.9 eV, with 2 holes between them for every 20 atoms. A functional without exact exchange, or a high symmetry, can spread out a carrier that the real crystal traps.", "Its bands and formation energy have no values with spin–orbit coupling, since the run with it ended with other moments than the run without, which may or may not be the coupling's doing. Those runs have no gap, with the coupling or without it."]}, "run_times": {"relaxation_and_ground_state": ["The learned potential PET-MAD, first guess at the structure, which DFT may not use (20 atoms): 11 s on 4 vCPUs (AMD EPYC).", "r²SCAN single point, 4 runs (20 atoms): from 18 s (5×5×5 k-mesh, spin-polarised, light settings) to 66 s (6×6×6 k-mesh, spin-polarised, light settings) on 4 vCPUs (Intel Xeon), summing to 2.7 min.", "r²SCAN single point, 6 runs (spin-polarised): from 24 s to 2.0 min (both of those: 20 atoms, 8×8×8 k-mesh) on 16 vCPUs, summing to 5.2 min.", "r²SCAN relaxation (20 atoms, 6×6×6 k-mesh, spin-polarised, 6 steps): 45 s on 16 vCPUs (Intel Xeon).", "r²SCAN single point with band energies, 2 runs (20 atoms, 8×8×8 k-mesh, spin-polarised): 22 s (bands at 9 k-points) and 33 s (bands at 64 k-points) on 16 vCPUs (Intel Xeon).", "r²SCAN single point with density of states (20 atoms, 5×5×5 k-mesh, 10×10×10 k-mesh for the density of states, spin-polarised): 26 s on 16 vCPUs (Intel Xeon).", "r²SCAN+SOC single point with density of states (20 atoms, 5×5×5 k-mesh, 10×10×10 k-mesh for the density of states): 8.4 min on 16 vCPUs (AMD EPYC).", "Together these used 4.4 vCPU-hours."]}}